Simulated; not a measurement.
{"formula": "BaAu8Bi3", "space_group": "P3m1", "property": "Bader charges", "method": {"name": "r²SCAN, with Bader's analysis of the density", "program": "our DFT code", "known_error": "In our tests on over 100 crystals, our DFT code's and VASP's mean charges of an element differed by 0.01 e in the median, and by about 0.3 e at most, in perchlorates, where our DFT code's match a calculation with all the electrons."}, "notes": ["Sites are numbered by element in the order of the structure's list, and are given only where an element's atoms differ by 0.05 e or more.", "A Bader charge is not an oxidation state: in a salt it's usually smaller, and in an alloy it also counts how the atoms share the space.", "Our own script averages the atoms' charges, and gives any maximum of the density on a bond between two like atoms of a non-metal or metalloid to those atoms.", "Electrons between the atoms, as in an electride, count as an atom's unless the density has a maximum there.", "The values leave out spin–orbit coupling."], "structure": {"cell": {"a": 5.727, "c": 9.577}, "sites": [["Ba", "1a", 0, 0, 0], ["Au", "1b", "1/3", "2/3", 0.0652], ["Au", "1b", "1/3", "2/3", 0.5674], ["Au", "3d", 0.166, 0.834, 0.3169], ["Au", "3d", 0.5013, 0.4987, 0.8162], ["Bi", "1a", 0, 0, 0.5926], ["Bi", "1c", "2/3", "1/3", 0.1789], ["Bi", "1c", "2/3", "1/3", 0.5402]], "relaxed_in": "r²SCAN", "starting_structure": "a calculated one from the Alexandria database"}, "values": {"mean_charges_e": {"Ba": 1.34, "Au": -0.32, "Bi": 0.41}, "charges_of_unlike_sites_e": {"Au1": -0.37, "Au2": -0.29, "Au3": -0.31, "Au4": -0.33, "Bi1": 0.4, "Bi2": 0.3, "Bi3": 0.54}, "mean_basin_volumes_Å3": {"Ba": 23.5, "Au": 21.4, "Bi": 25.7}}, "ground_state": {"method": "r²SCAN", "program": "our DFT code", "energy_above_hull_meV_per_atom": 71, "magnetic_order": "none"}, "notes_on_the_results": {"notes": ["The remaining notes are on the crystal's structure and ground state.", "Spin–orbit coupling takes the ground state's density of states at the Fermi level from 0.23 to 0.30 per eV per atom."]}, "run_times": {"this_property": ["Our DFT code, r²SCAN single point with Bader charges (12 atoms, 450 k-points): 19 s on 16 vCPUs (AMD EPYC)."]}}